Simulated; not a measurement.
{"fragment": "SiBr4", "formula": "SiBr4", "face": "HfSi(210)", "about": "Part of a network of reactions for the thermal atomic layer deposition of HfSi on itself. The slab was cut from the crystal at rev-vdW-DF2's lattice (a = 6.878, b = 3.778, c = 5.234 Å), and is 6.0 Å thick, with its lowest 42% of atoms held and Si outermost. In rev-vdW-DF2 it had the lowest surface energy of 39 endings of 9 low-index faces that aren't polar, each in its smallest cell, at chemical potentials midway between those of the film's equilibria with its two neighbouring solids. In rev-vdW-DF2's tests of this slab with Cl, CO and an adatom, a finer k-mesh than the energies' moved an energy of adsorption by up to 0.004 eV (0.2%), a wider cell (where the site was the same) by 0.009 eV (0.5%), and more held layers by 0.07 eV (4.1%), where the percentages are of those energies' mean size.", "method": "Plane-wave PAW DFT. rev-vdW-DF2 made the structures and vibrations, from starts that learned potentials proposed, and r²SCAN+rVV10, optB88-vdW and RPBE are single points on those structures. optB88-vdW is close kin to rev-vdW-DF2, so their agreement shows little, and RPBE has no dispersion, so it binds large fragments too weakly. A star marks what is adsorbed. Each fragment is alone in its cell on a clean face, where a film that grows is crowded and rough. Energies are electronic, with no zero-point energy unless they say so. The slab is Hf24Si24, with its lowest 20 atoms held, in a cell of 1.07 nm² by 25 Å, with a dipole correction. Its k-mesh is 2×2 shifted for structures and 3×3 for energies, which are extrapolated from a Gaussian smearing of 0.2 eV. Each energy had a search for lower electronic states. rev-vdW-DF2's also tested for a magnet, and the other methods have spin only where it found one. Free molecules and solids were relaxed in rev-vdW-DF2 too, in cells and meshes of their own, and each method has one cutoff for them and the slab. Atoms count as bonded within 1.22 times the sum of their covalent radii plus 0.1 Å, and hollows of different stacking aren't told apart. Wavenumbers are with the slab held still, so by the reduced mass the stretch of a bond to one of its atoms is too low, by up to about half where that atom is much the lighter.", "search": "The learned potential PET-MAD relaxed 112 starts, which were made by bringing the free molecule down onto the face, so a form that lies behind a barrier isn't among them. It then tried 96 changes to the lowest. Another learned potential relaxed 144 more starts. DFT relaxed 5 of the proposed structures.", "known_errors": ["Against 9 binding energies of H, O and small molecules on Ru, Rh and Ir, derived from measurements, the mean absolute error was 0.33 eV (29% of the mean size) in rev-vdW-DF2, 0.49 (43%) in r²SCAN+rVV10, 0.33 (29%) in optB88-vdW and 0.29 (25%) in RPBE. In rev-vdW-DF2, all of them were too strong. RPBE's error is mostly that of NH₃ and two alkanes, which it binds too weakly or not at all. In rev-vdW-DF2, 7 differences between them of over 0.2 eV (0.61 on average) were 25% off, and 100% had the right sign. So rev-vdW-DF2 missed our pass mark (0.2 eV and 25%, with differences under 50% off and 85% right in sign). Trends between faces are barely tested. No measured case had a halogen, a precursor or a large ligand, or was on Mo or a compound.", "A random 75 early fragments were searched again, about three times as hard and from another seed. In rev-vdW-DF2 that found a state over 0.1 eV lower (3% of a mean formation energy) in 6 of them, by at most 0.8 eV. The larger ones among them had had about 50 to 65 starts on PET-MAD, where later ones have 112."], "first_starts_that_became_something_else_on_PET-MAD": {"SiBr3* + Br*": 3, "SiBr* + 3 Br*": 1}, "adsorption_energy_eV": {"reaction": "SiBr4(g) → SiBr4*", "rev-vdW-DF2": -0.91, "r²SCAN+rVV10": -0.89, "optB88-vdW": -1.0, "RPBE": 0.11, "range": "1.11 eV, 153% of their mean size (0.11 eV without RPBE)", "signs": "differ, but only by RPBE's"}, "formation_energy_eV": {"reaction": "4 HBr(g) + SiH4(g) → SiBr4* + 4 H2(g)", "rev-vdW-DF2": -3.9, "r²SCAN+rVV10": -4.02, "optB88-vdW": -4.09, "RPBE": -2.52, "range": "1.57 eV, 43% of their mean size (0.19 eV without RPBE)", "signs": "agree"}, "desorption": {"about": "Whole, by detailed balance with an ideal gas, assuming that every collision sticks with no barrier, on 15 sites a nm². It may react sooner. The adsorbate's atoms vibrate harmonically on a rigid slab, with imaginary modes and those under 50 cm⁻¹ raised to that, which understates the entropy of what is loosely bound.", "°C": [200, 300, 400], "rev-vdW-DF2_zero_point_change_on_adsorbing_eV": 0.01, "free_energy_of_adsorption_at_10_Pa_eV": {"rev-vdW-DF2": [0.35, 0.6, 0.84], "r²SCAN+rVV10": [0.37, 0.62, 0.86], "optB88-vdW": [0.26, 0.51, 0.75]}, "log10_rate_constant_per_s": {"rev-vdW-DF2": [7.3, 8.8, 9.8], "r²SCAN+rVV10": [7.6, 9.0, 10.0], "optB88-vdW": [6.4, 8.0, 9.2], "range": [1.2, 1.0, 0.8]}, "unbound_at_this_structure_or_too_weakly_bound_for_a_rate_in": ["RPBE"]}, "in_rev-vdW-DF2": {"bonded": "Br to 1 Hf (×2)", "bonds_to_the_slab_Å": {"Br1–Hf(s)": [2.83], "Br4–Hf(s)": [3.19]}, "own_bonds_Å": {"Br1–Si2": 2.31, "Si2–Br3": 2.22, "Si2–Br4": 2.26, "Si2–Br5": 2.22}, "bader_charge_e": -0.22, "bader_charges_e": {"Br1": -0.61, "Si2": 2.26, "Br3": -0.61, "Br4": -0.63, "Br5": -0.62}, "work_function_eV": {"clean": 4.4, "with_it": 4.09}, "d_band_centre_of_the_bonded_atoms_when_clean_eV": 1.42, "largest_move_of_a_slab_atom_Å": 0.06, "wavenumbers_cm-1": "16 20 24 34 42 55 83 95 108 115 131 175 388 436 457", "poses_and_their_eV_above_it_on_the_structures_mesh": [["Br to 1 Hf (×2)", 0.0], ["Br to 1 Hf (×2)", 0.03], ["Br to 1 Hf (×2)", 0.05]], "structure_Å": "Br1 0.00 0.00 2.43; Si2 1.13 1.68 3.54; Br3 0.15 1.91 5.52; Br4 0.89 3.59 2.34; Br5 3.26 1.13 3.79; Hf(s) 0.43 0.10 -0.37; Hf(s) 1.08 3.35 -0.83"}, "run_times": ["a search for a fragment's poses with the learned potential PET-MAD (53 atoms): 343 s on 16 vCPUs (AMD EPYC).", "relaxations with a learned potential, and not DFT (53 atoms): 15 s on one shared H100.", "rev-vdW-DF2 relaxation of a slab, 6 runs (48 to 53 atoms): 59 to 115 s each on 16 vCPUs (AMD EPYC, Intel Xeon).", "rev-vdW-DF2 single point on a slab, with a search for lower electronic states, 3 runs (48 to 53 atoms): 46 to 426 s each on 16 vCPUs (AMD EPYC, Intel Xeon).", "r²SCAN+rVV10 single point on a slab, with a search for lower electronic states, 2 runs (48 to 53 atoms): 94 to 101 s each on 16 vCPUs (AMD EPYC).", "optB88-vdW single point on a slab, with a search for lower electronic states, 2 runs (48 to 53 atoms): 43 to 55 s each on 16 vCPUs (Intel Xeon).", "RPBE single point on a slab, with a search for lower electronic states, 2 runs (48 to 53 atoms): 33 to 100 s each on 16 vCPUs (AMD EPYC, Intel Xeon).", "rev-vdW-DF2 force constants of an adsorbate by finite differences in the DFT code (53 atoms): 453 s on 16 vCPUs (AMD EPYC)."]}